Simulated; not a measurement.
{"formula": "Sr6CaHf(BO3)6", "space_group": "R-3", "property": "point defect", "of": {"defect": "B vacancy"}, "method": {"name": "HSE06 supercell at one k-point, with the atoms held where r²SCAN left them after a search in PBEsol, and corrected for its size", "program": "VASP 6.6.1, with our DFT code for the band gap and the permittivities, and pydefect 0.10.1 for the correction"}, "notes": ["Charges from +3 to −3 were calculated, in a supercell of 128 atoms whose images lie 12.3 Å apart. There, at one mean-value k-point, away from Γ, VASP relaxed 44 defect structures with PBEsol, and then, with r²SCAN, the best at each charge that the defect held. A relaxation stops, often at its first step in the second functional, once it is predicted to gain under 4 meV more in the first or 8 meV in the second, and that gain is counted. One that runs out of steps may have up to 50 meV left. The size correction (after Kumagai and Oba) uses a static permittivity of 11.5 to 11.7 by axis.", "At a charge of −1 or above, the vacancy's holes can bond the anions around it in many ways. So further starting structures brought those anions together, or moved one towards the empty site. The most promising new structures, if any, were also relaxed in r²SCAN, and count where it finds them clearly lower. A still lower one isn't ruled out.", "Only the nearest neighbours are listed, so longer bonds may be left out.", "The remaining notes are on the crystal's structure and ground state.", "The gap in r²SCAN is typically 20 to 30% too narrow, by our tests."], "caution": "Some of these results are doubtful; see the notes after them.", "values": {"host_band_gap_eV": 6.46, "stable_charges": [2, 1, 0, -1, -3], "transition_levels": [{"charges": "+2/+1", "above_valence_band_eV": 0.57, "below_conduction_band_eV": 5.89}, {"charges": "+1/0", "above_valence_band_eV": 1.77, "below_conduction_band_eV": 4.69}, {"charges": "0/-1", "above_valence_band_eV": 2.47, "below_conduction_band_eV": 3.99}, {"charges": "-1/-3", "above_valence_band_eV": 3.19, "below_conduction_band_eV": 3.28}]}, "structure": {"cell": {"a": 12.291, "c": 9.325}, "sites": [["Sr", "18f", 0.0362, 0.4666, 0.3128], ["Ca", "3a", 0, 0, 0], ["Hf", "3b", 0, 0, 0.5], ["B", "18f", 0.0597, 0.1961, 0.2376], ["O", "18f", 0.0068, 0.2641, 0.1906], ["O", "18f", 0.0345, 0.8669, 0.1538], ["O", "18f", 0.0437, 0.1587, 0.3825]], "relaxed_in": "r²SCAN", "starting_structure": "a calculated one from the Materials Cloud three-dimensional crystals database, as copied in the data set Massive Atomic Diversity"}, "ground_state": {"method": "r²SCAN", "program": "our DFT code", "energy_above_hull_meV_per_atom": 0, "magnetic_order": "none"}, "notes_on_the_results": {"notes": ["VASP then ran HSE06 on six of the defect's structures and on the perfect cell, with the atoms held. Those are the states that were stable in r²SCAN or might become so, and the hybrid hasn't tested any other charge. The valence-band top is the perfect cell's highest level, moved by r²SCAN's step from its k-point to the true top, and the gap of 6.5 eV is HSE06's by our DFT code. These values leave out spin–orbit coupling, which narrows the ground state's gap by 0.03 eV.", "As the Fermi level rises through the gap, the defect's charge goes from +2 to +1, then 0, then −1, then −3. (+2/+1) lies 0.57 eV above the valence-band top and 5.89 eV below the conduction-band bottom. (+1/0) lies 1.77 eV above the valence-band top and 4.69 eV below the conduction-band bottom. (0/−1) lies 2.47 eV above the valence-band top and 3.99 eV below the conduction-band bottom. (−1/−3) lies 3.19 eV above the valence-band top and 3.28 eV below the conduction-band bottom. It takes more than one electron at once (negative U), and there the charge −2 lies 0.20 eV higher.", "Counting from the valence-band top, the study from r²SCAN's energies, in the same gap, has (+2/+1) at 0.70 eV; (+1/0) at 1.71 eV; (0/−1) at 2.40 eV; (−1/−3) at 3.08 eV.", "At a charge of −3, its 3 nearest O (at first 1.36 to 1.41 Å away) move by 0.3 to 0.8 Å outwards. At a charge of −1, its 3 nearest O (at first 1.36 to 1.41 Å away) move by up to 0.4 Å outwards and 0.3 Å inwards, and two O have formed a bond of 1.52 Å. At a charge of 0, with one unpaired electron and 96% of the atoms' spin on two O, its 3 nearest O (at first 1.36 to 1.41 Å away) move by up to 0.2 Å outwards and 0.3 Å inwards, and two O have formed a bond of 1.34 Å. At a charge of +1, one O atom nearby moves 1.0 Å towards the site, and then has 2 O at 1.44 to 1.48 Å. At a charge of +2, with one unpaired electron and 93% of the atoms' spin on three O, one O atom nearby moves 1.2 Å, into the empty site, and then has 2 O at 1.35 to 1.39 Å.", "At a charge of +2, HSE06 leaves a force of 1.4 eV/Å, net of any in the perfect cell, on an atom, so that state might gain up to some tenths of an eV by relaxing.", "In the study in r²SCAN, the last hole at a charge of +2 is bound hardly more deeply, if at all, than one that traps itself in the perfect crystal, which gains 1.06 eV with its self-interaction avoided. So it may belong or pass to the host, and that charge may not be stable. HSE06 often makes so wide a gap too narrow, by a few tenths of an eV or, in the widest, by over 2 eV, so levels may lie further from one edge or both than is given, and one just inside the true gap may be missed."], "on_the_method": {"known_error": "This sort of defect wasn't checked systematically, but donors' levels deeper than 0.1 eV were 0.3 eV from measured ones on average, and anion vacancies' 0.5 eV."}}, "run_times": {"this_property": ["Our DFT code, HSE06 single point with band energies (32 atoms, 3×3×3 k-mesh, bands at 1 k-point): 1.8 min on 16 vCPUs (AMD EPYC).", "Our DFT code, r²SCAN single point with band energies (32 atoms, 54 k-points, bands at 4 k-points): 8 s on 16 vCPUs (AMD EPYC).", "Our DFT code, r²SCAN DFPT Γ-point phonons, permittivity and Born charges with their ground state (32 atoms, 3×3×3 k-mesh, further k-points of its own for the field's response): 65 s on 16 vCPUs (AMD EPYC).", "pydefect, finite-size charge corrections, 51 runs: 2 to 3 s each on 4 vCPUs, summing to 1.8 min.", "Its runs, timed or not, include those on the perfect crystal, and the semilocal search for the defect's structures."]}}